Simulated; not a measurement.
{"formula": "Cs2SrTiCl6", "space_group": "Fm-3m", "property": "refractive index and optical absorption", "method": {"name": "r²SCAN+U+rVV10 by independent particles, moved to HSE06's gap, without excitons, local fields, phonons or spin–orbit coupling", "program": "dft", "known_error": "We have no test on magnets, and in our tests on 54 other crystals with direct gaps over 1.2 eV, it missed the refractive index measured below the gap by 3% on average."}, "notes": ["In a magnet one shift for all transitions is crude, and those within an ion's own shell, which colour many such crystals, are missing. Its magnetic order, with its orbitals, has less symmetry than the given structure, and so adds to any difference between polarisations. Domains, or warmth, would average that part out.", "The onsets share the error of HSE06's gap. In our tests on 44 magnetic insulators of 3d metals, HSE06 missed the measured gap, mostly an edge of absorption, by 0.7 eV on average, and was usually too wide.", "The remaining notes are on the crystal's structure and ground state.", "In our tests on five chlorides and bromides, the gap in r²SCAN with a U was up to 1.5 eV too narrow.", "r²SCAN+U+rVV10 can choose the wrong magnetic order, or give one to a crystal that really has none."], "caution": "Some of these results are doubtful; see the notes after them.", "structure": {"cell": {"a": 10.708}, "sites": [["Cs", "8c", 0.25, 0.25, 0.25], ["Sr", "4a", 0, 0, 0], ["Ti", "4b", 0.5, 0.5, 0.5], ["Cl", "24e", 0.2625, 0, 0]], "relaxed_in": "r²SCAN+U+rVV10 (U = 1.4 eV on Ti)", "starting_structure": "a calculated one from the Alexandria database"}, "values": {"refractive_index_at_long_wavelengths": 1.71, "electronic_permittivity": 2.92, "refractive_index_at_589_nm": 1.74, "abbe_number": 34, "onset_of_direct_absorption_at_1_per_μm_eV": 2.87, "onset_above_band_gap_eV": 0.2, "onset_of_direct_absorption_at_10_per_μm_eV": 6.34, "direct_absorption_at_589_nm_per_μm": 0, "efficiency_of_an_ideal_solar_cell_0.5_μm_thick_by_direct_absorption_percent": 1.1}, "ground_state": {"method": "r²SCAN+U+rVV10", "program": "dft", "energy_above_hull_meV_per_atom": 11, "magnetic_order": "antiferromagnetic"}, "notes_on_the_results": {"notes": ["Every transition is moved up by 0.59 eV, which makes the least direct gap 2.76 eV, as in HSE06. The band gap in HSE06 is 2.67 eV, and without phonons nothing is absorbed between the two.", "The transition across r²SCAN+U+rVV10's least direct gap is forbidden or nearly so: its Kane energy 2|p|²/m is under 0.01 eV. No transition at that point up to 3.0 eV higher has a mean Kane energy of 1 eV.", "Some polarisation reaches 1 per μm at 2.86 eV, but from 2.93 to 3.68 eV none does, and only at 3.72 eV do they all. In between, the strongest absorption falls back to 0.00 per μm, at 3.10 eV.", "Up to 10 eV, the mean ε₂, smoothed by 0.1 eV, has peaks of 0.56 at 4.9 eV, 0.73 at 6.4 eV and 4.7 at 8.2 eV.", "Sunlight (AM1.5G) offers 4.3 mA/cm² above the band gap of 2.67 eV, of which a film 500 nm thick on a mirror, with no reflection at its front, absorbs 0.5 by direct transitions. With only the radiative loss of a perfect absorber with that gap, a film's efficiency would be 1.1%.", "The order of its spins splits polarisations that the given structure makes alike, so the spread of the onsets is unsure, and the birefringence may owe something to that order.", "A weaker band lies below the main absorption, and the onset at 1 per μm may be either's.", "The remaining notes are on the crystal's structure and ground state.", "The spins lie 7.6 Å or more apart and hardly couple, so they would be paramagnetic at all but the lowest temperatures."]}, "run_times": {"this_property": ["HSE06 single point with band energies (20 atoms, 12 k-points, bands at 6 k-points, spin-polarised): 90 s on 16 vCPUs (Intel Xeon).", "r²SCAN+U+rVV10 single point with independent-particle optics (20 atoms, 64 k-points, 209 bands, k·p interpolation between the k-points, spin-polarised): 3.2 min on 16 vCPUs (Intel Xeon).", "r²SCAN+U+rVV10 single point with independent-particle optics (20 atoms, 64 k-points, 1 k-point for the optics, 58 empty bands, spin-polarised): 52 s on 16 vCPUs (Intel Xeon).", "Together these used 89 vCPU-minutes."]}}